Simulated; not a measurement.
{"formula": "C10H9N", "space_group": "P2_1/c", "property": "spin–orbit splittings at the band edges", "method": {"name": "r²SCAN with spin–orbit coupling", "program": "dft", "known_error": "In our tests on 11 semiconductors with no atom heavier than tellurium, r²SCAN's split-off energies were typically 5% under the measured ones (in Carrier and Wei, arXiv:cond-mat/0403409), while its gaps are usually too narrow, and its spin splittings have had only one test against measurement (Sakano et al., arXiv:1205.3005)."}, "notes": ["The bands, and so the gap, were made self-consistent with spin–orbit coupling, with no atom moved.", "The crystal has an inversion, which with time reversal keeps every level twofold, so no band's spins are split.", "Coordinates of k are in the reciprocal axes of the conventional cell.", "The remaining notes are on the crystal's structure and ground state.", "In a crystal of molecules, the gap in r²SCAN+rVV10 was typically 35 to 45% narrower than by G₀W₀ in our tests."], "structure": {"cell": {"a": 6.058, "b": 7.211, "c": 16.404, "beta": 93.6}, "sites": [["C", "4e", 0.0157, 0.2367, 0.2293], ["C", "4e", 0.0516, 0.1937, 0.1494], ["C", "4e", 0.1126, 0.7615, 0.9195], ["C", "4e", 0.16, 0.2535, 0.8749], ["C", "4e", 0.1807, 0.2005, 0.2919], ["C", "4e", 0.3326, 0.2139, 0.4317], ["C", "4e", 0.3805, 0.1173, 0.2688], ["C", "4e", 0.3974, 0.0761, 0.1851], ["C", "4e", 0.4475, 0.5801, 0.1714], ["C", "4e", 0.471, 0.6289, 0.0915], ["H", "4e", 0.0083, 0.1888, 0.8925], ["H", "4e", 0.0422, 0.6573, 0.959], ["H", "4e", 0.138, 0.6983, 0.7558], ["H", "4e", 0.1501, 0.6165, 0.4575], ["H", "4e", 0.2658, 0.7061, 0.8979], ["H", "4e", 0.2971, 0.5143, 0.1896], ["H", "4e", 0.319, 0.2443, 0.9948], ["H", "4e", 0.3385, 0.6021, 0.0457], ["H", "4e", 0.4523, 0.5107, 0.3341], ["N", "4e", 0.2425, 0.1118, 0.1277]], "relaxed_in": "r²SCAN+rVV10", "starting_structure": "a measured one from the Crystallography Open Database"}, "values": {"r²SCAN_gap_without_the_coupling_eV": 3.02, "r²SCAN_gap_with_the_coupling_eV": 3.02, "valence_top_at": "near k = (0.25, 0, −0.12)", "conduction_bottom_at": "zone-boundary point k = (0.5, 0, 0)", "valence_spin_splitting_meV": 0, "valence_spin_splitting_coefficient_α_eV_Å": 0, "conduction_spin_splitting_meV": 0, "conduction_spin_splitting_coefficient_α_eV_Å": 0}, "ground_state": {"method": "r²SCAN+rVV10", "program": "dft", "energy_above_hull_meV_per_atom": 147, "magnetic_order": "none"}, "notes_on_the_results": {"notes": ["Without the coupling, neither edge is a threefold level that lies clear of the other bands, so no split-off energy is given.", "The remaining notes are on the crystal's structure and ground state.", "Its volume ends 6% smaller than in the measured structure from which it began. The calculation leaves out thermal and zero-point expansion."]}, "run_times": {"this_property": ["r²SCAN single point, 2 runs (80 atoms): 10 s (18 k-points) and 13 s (60 k-points) on 16 vCPUs (AMD EPYC).", "r²SCAN single point with band energies, 3 runs (80 atoms, 18 k-points): from 11 s (bands at 11 k-points) to 23 s (bands at 58 k-points) on 16 vCPUs (AMD EPYC), summing to 50 s.", "r²SCAN+SOC single point with band energies (80 atoms, 18 k-points, with a search for the band edges over many further k-points): 26 s on 16 vCPUs (AMD EPYC).", "Together these used 26 vCPU-minutes."]}}